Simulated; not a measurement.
{"formula": "Tl2CN2", "space_group": "P-1", "property": "Bader charges", "method": {"name": "r²SCAN+rVV10, with Bader's analysis of the density", "program": "our DFT code", "known_error": "In our tests on over 100 crystals, our DFT code's and VASP's mean charges of an element differed by 0.01 e in the median, and by about 0.3 e at most, in perchlorates, where our DFT code's match a calculation with all the electrons."}, "notes": ["A Bader charge is not an oxidation state: in a salt it's usually smaller, and in an alloy it also counts how the atoms share the space.", "Our own script averages the atoms' charges, and gives any maximum of the density on a bond between two like atoms of a non-metal or metalloid to those atoms.", "The values leave out spin–orbit coupling.", "The remaining notes are on the crystal's structure and ground state.", "The gap in r²SCAN+rVV10 is typically 20 to 30% too narrow, by our tests."], "values": {"mean_charges_e": {"Tl": 0.64, "C": 1.69, "N": -1.48}, "mean_basin_volumes_Å3": {"Tl": 29.2, "C": 6.9, "N": 16.3}}, "structure": {"cell": {"a": 5.347, "b": 6.521, "c": 9.578, "alpha": 98.48, "beta": 98.69, "gamma": 113.68}, "sites": [["Tl", "2i", 0.0819, 0.9394, 0.3201], ["Tl", "2i", 0.3179, 0.6794, 0.9528], ["Tl", "2i", 0.3837, 0.5676, 0.3148], ["C", "1a", 0, 0, 0], ["C", "2i", 0.2683, 0.7361, 0.6399], ["N", "2i", 0.0992, 0.761, 0.7062], ["N", "2i", 0.2156, 0.0085, 0.0734], ["N", "2i", 0.448, 0.7116, 0.5815]], "relaxed_in": "r²SCAN+rVV10", "starting_structure": "a calculated one from the Materials Project"}, "ground_state": {"method": "r²SCAN+rVV10", "program": "our DFT code", "energy_above_hull_meV_per_atom": 83, "magnetic_order": "none"}, "run_times": {"this_property": ["Our DFT code, r²SCAN+rVV10 single point with Bader charges (15 atoms, 160 k-points): 14 s on 16 vCPUs (AMD EPYC)."]}}